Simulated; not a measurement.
{"formula": "K2TlCdF5", "space_group": "Immm", "property": "refractive index and optical absorption", "method": {"name": "r²SCAN by independent particles, moved to HSE06's gap, without excitons, local fields, phonons or spin–orbit coupling", "program": "dft", "known_error": "In our tests on 54 crystals with direct gaps over 1.2 eV, it missed the refractive index measured below the gap by 3% on average, while Abbe numbers were about a quarter too high, and absorption near the edge was often only half the measured."}, "notes": ["If p, d or f levels of Tl form a band edge, spin–orbit coupling mixes them, which can brighten a weak or forbidden transition, though not one that parity forbids, and can shrink the spread between polarisations.", "The onsets share the error of HSE06's gap. In our tests on ten halides of Tl or Pb, HSE06 without spin–orbit coupling missed the measured gap by 0.3 eV on average, either way.", "In our tests on five halides of Tl or Pb, HSE06's gap with the coupling was 0.4 to 1.0 eV narrower than the measured one.", "Coordinates of k are in the reciprocal axes of the conventional cell.", "The remaining notes are on the crystal's structure and ground state.", "Without spin–orbit coupling, the gap in r²SCAN of a halide of Tl or Pb is typically about 10% too narrow.", "With spin–orbit coupling a gap in r²SCAN is usually too narrow, so it needn't be nearer the real one than the gap without."], "caution": "Some of these results are doubtful; see the notes after them.", "structure": {"cell": {"a": 4.304, "b": 6.208, "c": 12.609}, "sites": [["K", "4i", 0, 0, 0.2883], ["Tl", "2b", 0, 0.5, 0.5], ["Cd", "2d", 0.5, 0, 0.5], ["F", "2c", 0.5, 0.5, 0], ["F", "8l", 0, 0.2562, 0.1294]], "relaxed_in": "r²SCAN", "starting_structure": "a calculated one from the Alexandria database"}, "values": {"refractive_index_at_long_wavelengths": 1.56, "electronic_permittivity": 2.44, "refractive_index_at_589_nm": 1.58, "refractive_index_at_589_nm_by_polarisation": {"along a": 1.58, "along b": 1.58, "along c": 1.57}, "birefringence_at_long_wavelengths": 0.009, "birefringence_at_589_nm": 0.01, "abbe_number": 46, "onset_of_direct_absorption_at_1_per_μm_eV": 6.36, "onset_above_band_gap_eV": 0.35, "onset_of_direct_absorption_at_10_per_μm_eV": 6.51, "direct_absorption_at_589_nm_per_μm": 0, "efficiency_of_an_ideal_solar_cell_0.5_μm_thick_by_direct_absorption_percent": 0.0}, "ground_state": {"method": "r²SCAN", "program": "dft", "energy_above_hull_meV_per_atom": 39, "magnetic_order": "none"}, "notes_on_the_results": {"notes": ["Every transition is moved up by 1.24 eV, which makes the least direct gap 6.16 eV, as in HSE06. The band gap in HSE06 is 6.01 eV, and without phonons nothing is absorbed between the two.", "The transition across r²SCAN's least direct gap, at the zone-boundary point k = (0, 0, 1), is weak: its Kane energy 2|p|²/m is 0.40 eV, as a mean over polarisations (0.00 along a, 1.2 along b and 0.00 along c). The first transition at that point whose mean Kane energy is 1 eV or more lies 0.48 eV higher.", "Some polarisation reaches 1 per μm at 6.19 eV, and at 6.74 eV all of them do, a spread of 0.55 eV. By axis, it is first reached at 6.74 eV along a, 6.19 eV along b and 6.44 eV along c.", "Up to 13 eV, the mean ε₂, smoothed by 0.1 eV, has peaks of 3.5 at 7.3 eV, 2.1 at 9.9 eV and 1.4 at 11.6 eV.", "Spin–orbit coupling, which is left out, narrows the least direct gap by 0.28 eV, and may move the onsets by as much."]}, "run_times": {"this_property": ["HSE06 single point with band energies (9 atoms, 36 k-points, bands at 4 k-points): 12 s on 16 vCPUs (Intel Xeon).", "r²SCAN single point with independent-particle optics (9 atoms, 120 k-points, 60-point k-mesh for the optics, 77 bands, k·p interpolation between the k-points): 37 s on 4 vCPUs (Intel Xeon).", "r²SCAN single point with independent-particle optics (9 atoms, 120 k-points, 1 k-point for the optics, 21 empty bands): 15 s on 4 vCPUs (Intel Xeon).", "Together these used 6.7 vCPU-minutes."]}}